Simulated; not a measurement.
{"formula": "Ca2HfSnN4", "space_group": "P2/m", "property": "surface energy and band edges", "of": {"face": "(1 0 -1)", "terminations": ["N, with CaSn at 0.12 Å beneath it as cut", "CaHfN2, with N at 2.26 Å beneath it as cut"]}, "method": {"name": "r²SCAN on a slab, with HSE06 for the band edges that are marked so", "program": "dft", "known_error": "In our tests on ten faces, ionisation energies were on average 0.4 eV off in HSE06 and 0.8 in r²SCAN, and up to 1.1 and 1.7 too low (MgO), and seven faces' affinities 0.3 and 0.4 eV off on average, and up to 0.9 and 1.2; the surface energy is untested."}, "notes": ["The band edges are the crystal's own, and leave out the face's states in the gap, which either side may hold.", "The cut breaks 9.1 Ca–N (2.44 to 2.51 Å), 4.5 Hf–N (2.26 Å) and 4.5 Sn–N (2.33 Å) bonds per nm², for the two new faces together.", "The slab's two sides differ, so its energy and stress are their means, and any pair of numbers is in the order of the terminations.", "The slab is bare and stoichiometric. A learned potential (PET-OMat) chose its cut and starting positions, from which r²SCAN relaxed it, with its middle held. A reconstruction may have been missed.", "The values leave out spin–orbit coupling.", "The remaining notes are on the crystal's structure and ground state.", "The gap in r²SCAN is typically 20 to 30% too narrow, by our tests."], "structure": {"cell": {"a": 5.728, "b": 3.281, "c": 5.915, "beta": 109.63}, "sites": [["Ca", "1a", 0, 0, 0], ["Ca", "1e", 0.5, 0.5, 0], ["Hf", "1f", 0, 0.5, 0.5], ["Sn", "1g", 0.5, 0, 0.5], ["N", "2m", 0.2302, 0, 0.719], ["N", "2n", 0.2607, 0.5, 0.2854]], "relaxed_in": "r²SCAN", "starting_structure": "a calculated one from the Alexandria database", "slab": {"atoms": 40, "thickness_A": 23.8, "surface_cell": {"a": 3.28, "b": 6.71, "gamma": 90.0}}}, "values": {"mean_surface_energy_J_per_m2": 0.93, "ionisation_energy_eV": [3.88, 3.7], "electron_affinity_eV": [2.3, 2.11], "ionisation_energy_hse06_eV": [4.25, 4.07], "electron_affinity_hse06_eV": [1.98, 1.81], "filled_surface_states_above_valence_top_eV": 0.32, "mean_tensile_surface_stress_averaged_over_directions_N_per_m": 2.5, "outer_atoms_move_out_from_slab_middle_A": [{"N": -0.05}, {"N": -0.06, "Hf": -0.18, "Ca": 0.11}]}, "ground_state": {"method": "r²SCAN", "program": "dft", "energy_above_hull_meV_per_atom": 46, "magnetic_order": "none"}, "run_times": {"this_property": ["The learned potential PET-OMat, first guess at the structure, which DFT may not use (8 atoms): 15 s on 4 vCPUs (AMD EPYC).", "The learned potential PET-OMat, screening and relaxations of candidate slabs, 3 runs (at most 128 atoms): from 47 s (1 face) to 3.1 min (14 faces) on 16 vCPUs (AMD EPYC), summing to 5.3 min.", "r²SCAN single point, 7 runs (cell with vacuum): from 17 s (40 atoms, 21 k-points) to 1.8 min (88 atoms, 15 k-points) on 16 vCPUs, summing to 5.2 min.", "r²SCAN single point, 6 runs: from 8 s (8 atoms, 126 k-points) to 31 s (40 atoms, 4 k-points, cell with vacuum) on 4 vCPUs (Intel Xeon), summing to 2.1 min.", "r²SCAN relaxation in a fixed cell, 6 runs (cell with vacuum): from 10 s (24 atoms, 15 k-points, 5 steps) to 2.7 min (56 atoms, 6 k-points, 12 steps) on 16 vCPUs, summing to 6.6 min.", "r²SCAN single point with band energies, 3 runs (cell with vacuum): from 47 s (40 atoms, 21 k-points, bands at 28 k-points) to 1.8 min (64 atoms, 12 k-points, bands at 20 k-points) on 16 vCPUs, summing to 4.1 min.", "r²SCAN single point with band energies, 2 runs (8 atoms, bands at 1 k-point): 6 s (72 k-points) and 7 s (96 k-points) on 4 vCPUs (Intel Xeon).", "HSE06 single point with band energies (8 atoms, 96 k-points, bands at 2 k-points): 17 s on 16 vCPUs (AMD EPYC).", "HSE06 single point, 3 runs (cell with vacuum): from 64 s (40 atoms, 4 k-points) to 4.6 min (56 atoms, 6 k-points) on 16 vCPUs (Intel Xeon), summing to 7.4 min.", "Together these used 7.9 vCPU-hours.", "These runs were for 3 cuts of its faces together."]}}